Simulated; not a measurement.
{"formula": "CsRbSnI4", "space_group": "I4mm", "property": "effective masses", "method": {"name": "r²SCAN+rVV10 without spin–orbit coupling or phonons, as the bare bands' conductivity masses, averaged over each edge's carriers at 300 K", "program": "The DFT code and BoltzTraP2 26.3.1", "known_error": "In our tests against HSE06 with spin–orbit coupling, r²SCAN's mean masses were 8% off for the electrons of 12 semiconductors and 13% off for the holes of nine, which were mostly too light."}, "notes": ["A carrier's mass is the harmonic mean over directions.", "The distance to the next band is the least at one k-point, among the states within 0.1 eV of the edge.", "Spin–orbit coupling on its heavy atoms can change the masses markedly.", "Values are capped at 50 mₑ. A heavier mass is only rough, and the interpolation's noise can make it far too light.", "Coordinates of k are in the reciprocal axes of the conventional cell.", "The remaining notes are on the crystal's structure and ground state.", "With spin–orbit coupling a gap in r²SCAN+rVV10 is usually too narrow, so it needn't be nearer the real one than the gap without."], "caution": "The crystal's structure or ground state is in some doubt; see the notes after the results.", "values": {"electron_mass_mₑ": 0.21, "electron_masses_by_direction_mₑ": {"in the ab plane": 0.14, "along c": 10}, "electron_density_of_states_mass_mₑ": 0.79, "effective_density_of_conduction_states_at_300_K_per_cm3": 1.8e+19, "conduction_bottom_at": "zone-boundary point k = (0.5, 0.5, 0)", "distance_to_the_next_conduction_band_eV": 0.0, "hole_mass_mₑ": 0.12, "hole_masses_by_direction_mₑ": {"in the ab plane": 0.083, "along c": "over 50"}, "hole_density_of_states_mass_mₑ": 0.49, "effective_density_of_valence_states_at_300_K_per_cm3": 8.6e+18, "valence_top_at": "zone-boundary point k = (0.5, 0.5, 0)", "distance_to_the_next_valence_band_eV": 1.61}, "structure": {"cell": {"a": 6.091, "c": 18.753}, "sites": [["Cs", "2a", 0, 0, 0], ["Rb", "2a", 0, 0, 0.2733], ["Sn", "2a", 0, 0, 0.6367], ["I", "2a", 0, 0, 0.4668], ["I", "2a", 0, 0, 0.8025], ["I", "4b", 0, 0.5, 0.1401]], "relaxed_in": "r²SCAN+rVV10", "starting_structure": "a calculated one from the Alexandria database"}, "ground_state": {"method": "r²SCAN+rVV10", "program": "dft", "energy_above_hull_meV_per_atom": 49, "magnetic_order": "none"}, "notes_on_the_results": {"notes": ["Holes, whose edge lies at the zone-boundary point k = (0.5, 0.5, 0): 0.083 mₑ in the ab plane and 1200 along c, with a harmonic mean of 0.12. Their density-of-states mass, with all bands and valleys, is 0.49 mₑ. At the edge's own wavevector, the next band lies 1.71 eV lower. Among the states within 0.1 eV of the edge, that vertical distance falls to about 1.61 eV.", "The remaining notes are on the crystal's structure and ground state.", "At its size, the gap in r²SCAN+rVV10 is typically 20 to 40% too narrow, by our tests, and can be under half the real one."]}, "run_times": {"this_property": ["r²SCAN+rVV10 single point with band energies (7 atoms, 32 k-points, bands at 20 k-points): 18 s on 4 vCPUs (Intel Xeon).", "r²SCAN+rVV10 single point with band energies, 5 runs (7 atoms, 32 k-points): from 12 s (bands at 74 k-points) to 27 s (bands at 320 k-points) on 16 vCPUs (Intel Xeon), summing to 1.7 min.", "BoltzTraP2, band interpolation and Boltzmann transport (7 atoms, 3 bands, 517 irreducible k-points): 6 s on 4 vCPUs (AMD EPYC).", "Together these used 29 vCPU-minutes."]}}